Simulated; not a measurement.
{"formula": "Ca2TmBiO6", "space_group": "R3", "property": "refractive index and optical absorption", "method": {"name": "r²SCAN by independent particles, moved to HSE06's gap, without excitons, local fields, phonons or spin–orbit coupling", "program": "our DFT code", "known_error": "We have no test with 4f electrons held in the core, and in our tests on 54 other crystals with direct gaps over 1.2 eV, it missed the refractive index measured below the gap by 3% on average."}, "notes": ["The 4f electrons of Tm are held in the core, so every transition from or to them is missing, and the real crystal can absorb light below these onsets.", "The onsets share the error of HSE06's gap. In our tests on six semiconductors with 4f electrons in the core, HSE06's gap was narrower than the measured one, mostly an edge of absorption, by 0.35 eV on average and by up to 0.6.", "The remaining notes are on the crystal's structure and ground state.", "Tm is calculated as trivalent, with its 4f electrons held in the core, so their moment and levels are left out. Its PAW file is pslibrary's, regenerated with an added f projector that was set by agreement with VASP.", "Tm's empty 4f level may really lie below the conduction band, and narrow the gap.", "The gap in r²SCAN is usually too narrow, unless a real 4f level lies inside it.", "The ground state's values with spin–orbit coupling are our DFT code's without it, plus the changes that VASP finds in r²SCAN, since our DFT code can't add it with our PAW files that hold 4f electrons in the core."], "structure": {"cell": {"a": 5.74, "c": 14.676}, "sites": [["Ca", "3a", 0, 0, 0], ["Ca", "3a", 0, 0, 0.4988], ["Tm", "3a", 0, 0, 0.2223], ["Bi", "3a", 0, 0, 0.7176], ["O", "9b", 0.0644, 0.3437, 0.7884], ["O", "9b", 0.0701, 0.7077, 0.2915]], "relaxed_in": "r²SCAN", "starting_structure": "a calculated one from the Alexandria database"}, "values": {"refractive_index_at_long_wavelengths": 1.99, "electronic_permittivity": 3.95, "refractive_index_at_589_nm": 2.05, "refractive_index_at_589_nm_by_polarisation": {"across c": 2.06, "along c": 2.03}, "birefringence_at_long_wavelengths": 0.032, "birefringence_at_589_nm": 0.034, "abbe_number": 21, "onset_of_direct_absorption_at_1_per_μm_eV": 3.91, "onset_above_band_gap_eV": 0.18, "onset_of_direct_absorption_at_10_per_μm_eV": 4.14, "direct_absorption_at_589_nm_per_μm": 0, "efficiency_of_an_ideal_solar_cell_0.5_μm_thick_by_direct_absorption_percent": 0.1}, "ground_state": {"method": "r²SCAN", "program": "our DFT code", "energy_above_hull_meV_per_atom": 0, "magnetic_order_without_4f_moments": "none"}, "notes_on_the_results": {"notes": ["Every transition is moved up by 0.99 eV, which makes the least direct gap 3.90 eV, as in HSE06. The band gap in HSE06 is 3.73 eV, and without phonons nothing is absorbed between the two.", "The transition across r²SCAN's least direct gap, at Γ, is allowed: its Kane energy 2|p|²/m is 2.55 eV, as a mean over polarisations (1.5 across c and 4.6 along c). That is summed over the 3 transitions within about 0.03 eV of the lowest.", "The polarisations' onsets lie close together: their spread, from where one reaches 1 per μm to where all do, is 0.01 eV.", "Up to 11 eV, the mean ε₂, smoothed by 0.1 eV, has peaks of 4.8 at 4.6 eV, 4.9 at 7.9 eV and 5.3 at 8.7 eV."]}, "run_times": {"this_property": ["Our DFT code, HSE06 single point with band energies (10 atoms, 4×4×4 k-mesh, bands at 1 k-point): 34 s on 16 vCPUs (Intel Xeon).", "Our DFT code, r²SCAN single point with independent-particle optics (10 atoms, 5×5×5 k-mesh, 87 bands, k·p interpolation between the k-points): 49 s on 4 vCPUs (Intel Xeon).", "Our DFT code, r²SCAN single point with independent-particle optics (10 atoms, 5×5×5 k-mesh, 1 k-point for the optics, 32 empty bands): 15 s on 4 vCPUs (Intel Xeon).", "Together these used 13 vCPU-minutes."]}}